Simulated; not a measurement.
{"formula": "Sr3GeO", "space_group": "Pm-3m", "property": "effective masses", "method": {"name": "r²SCAN+rVV10 without spin–orbit coupling or phonons, as the bare bands' conductivity masses, averaged over each edge's carriers at 300 K", "program": "The DFT code and BoltzTraP2 26.3.1", "known_error": "Our tests don't cover masses that fail their checks, or that are from a gap under 0.1 eV."}, "notes": ["Carrier masses, by BoltzTraP2 on the DFT code's bands in r²SCAN+rVV10 without spin–orbit coupling, whose gap is 0.07 eV. They are averaged over the carriers in all of a band edge's valleys at 300 K, with one relaxation time. The figures in these notes are only a guide, and aren't given as values."], "caution": "Some of these results are doubtful; see the notes after them.", "values": {"electron_mass_mₑ": null, "hole_mass_mₑ": null}, "structure": {"cell": {"a": 5.022}, "sites": [["Sr", "3c", 0, 0.5, 0.5], ["Ge", "1a", 0, 0, 0], ["O", "1b", 0.5, 0.5, 0.5]], "relaxed_in": "r²SCAN+rVV10", "starting_structure": "a calculated one from the Open Quantum Materials Database"}, "ground_state": {"method": "r²SCAN+rVV10", "program": "dft", "energy_above_hull_meV_per_atom": 13, "magnetic_order": "none"}, "notes_on_the_results": {"notes": ["Electrons, whose edge lies at Γ: 0.082 mₑ in all directions. Their density-of-states mass, with all bands and valleys, is 0.18 mₑ. Two bands meet at the edge.", "Holes, whose edge lies at Γ: 0.085 mₑ in all directions. Their density-of-states mass, with all bands and valleys, is 0.23 mₑ. Three bands meet at the edge.", "With a gap under 0.1 eV the masses are unsure, since a slight error in the levels could close it, or change a light mass greatly.", "The remaining notes are on the crystal's structure and ground state.", "The crystal lies 13 meV per atom above another structure of this formula, a measured one (COD 1535973) in space group Pnma.", "In r²SCAN+rVV10, a gap as narrow as this crystal's is often half the real one, or less."]}, "run_times": {"this_property": ["r²SCAN+rVV10 single point with band energies, 5 runs (5 atoms, 500 k-points): from 6 s (bands at 1 k-point) to 11 s (bands at 95 k-points) on 4 vCPUs (AMD EPYC), summing to 42 s.", "r²SCAN+rVV10 single point with band energies, 2 runs (5 atoms, 500 k-points, bands at 320 k-points): 7 s each on 16 vCPUs (AMD EPYC).", "BoltzTraP2, band interpolation and Boltzmann transport (5 atoms, 5 bands, 165 irreducible k-points): 7 s on 4 vCPUs (Intel Xeon).", "Together these used 7.0 vCPU-minutes."]}}